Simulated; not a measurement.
{"formula": "Sr5Au2Sn", "space_group": "I4/mcm", "property": "Mössbauer parameters", "of": {"nucleus": "197Au"}, "method": {"name": "r²SCAN", "program": "dft", "known_error": "Those of linear gold(I) were 11 to 38% too small, and those of square-planar gold(III) up to 1.9 mm/s off, most of all where the measured one is near zero. These runs use the DFT code's usual PAW data, as the ground state did."}, "notes": ["The hyperfine field rests on the calculated magnetic order, leaves out its orbital and dipolar parts, which can be as large, and isn't given as a value. It has hardly been tested at this nucleus, and may be several times off.", "Spin–orbit coupling is left out, which can move the gradients at and beside Au and Sn. In our tests it moved some heavy elements' by next to nothing, and Bi's in Bi₂Se₃ by over half.", "The gradients are those of the magnetic state, whose order, uneven filling of the orbitals or slight distortion can give a site a gradient or an asymmetry that the structure's symmetry forbids.", "The line was fitted to shifts from −1.47 to +2.45 mm/s, so one outside that range may be further off."], "caution": "The crystal's structure or ground state is in some doubt; see the notes after the results.", "structure": {"cell": {"a": 8.432, "c": 15.631}, "sites": [["Sr", "4c", 0, 0, 0], ["Sr", "16l", 0.1742, 0.6742, 0.1399], ["Au", "8h", 0.3794, 0.8794, 0], ["Sn", "4a", 0, 0, 0.25]], "relaxed_in": "r²SCAN", "starting_structure": "a calculated one from the Alexandria database"}, "values": {"sites": {"Au": {"isomer_shift_mm_per_s": null, "quadrupole_splitting_mm_per_s": -1.24, "Vzz_1e21_V_per_m2": -11.1, "asymmetry": 0.6, "Vzz_axis": "at right angles to c (towards a neighbouring Au)", "contact_hyperfine_field_T": null}}}, "ground_state": {"method": "r²SCAN", "program": "dft", "energy_above_hull_meV_per_atom": 21, "magnetic_order": "ferromagnetic", "kind_of_order_is_decided_in_this_method": false}, "notes_on_the_results": {"notes": ["The parameters are for atoms at rest. Velocities are for the γ ray of 77.3 keV. The splitting has the sign of eQVzz, for the ground level's tabulated quadrupole moment Q of +547 mb (Stone, IAEA, INDC(NDS)-0833, 2021).", "At Au the isomer shift comes out as +6.48 mm/s.", "At Au the calculation gives a contact hyperfine field of +10.3 T, counted as positive along the crystal's net spin moment.", "The isomer shift is against a source in Pt, from the density at the nucleus by a straight line that is fitted to the measured shifts of 12 sites. It misses those by nearly a fifth of their range, so the shift isn't given as a value.", "The remaining notes are on the crystal's structure and ground state.", "The magnetic order is undecided, since no order with opposed spins was tried. DFT often gives a metal weak moments that the real one lacks, so this one's may not be real."]}, "run_times": {"this_property": ["r²SCAN single point with electric field gradients (16 atoms, 392 k-points, spin-polarised): 85 s on 16 vCPUs (Intel Xeon).", "r²SCAN single point with electric field gradients on a coarser k-mesh as a check (16 atoms, 200 k-points, spin-polarised): 6.5 min on 4 vCPUs (Intel Xeon).", "Together these used 49 vCPU-minutes."]}}